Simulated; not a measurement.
{"formula": "Y2Mo3O12", "space_group": "Pba2", "property": "Bader charges", "method": {"name": "r²SCAN, with Bader's analysis of the density", "program": "our DFT code", "known_error": "In our tests on over 100 crystals, our DFT code's and VASP's mean charges of an element differed by 0.01 e in the median, and by about 0.3 e at most, in perchlorates, where our DFT code's match a calculation with all the electrons."}, "notes": ["Sites are numbered by element in the order of the structure's list, and are given only where an element's atoms differ by 0.05 e or more.", "A Bader charge is not an oxidation state: in a salt it's usually smaller, and in an alloy it also counts how the atoms share the space.", "Our own script averages the atoms' charges, and gives any maximum of the density on a bond between two like atoms of a non-metal or metalloid to those atoms.", "The remaining notes are on the crystal's structure and ground state.", "A real form can lie above another if it is made at high pressure or temperature. DFT can also misrank two forms, as r²SCAN puts rutile above anatase, and hcp Co above bcc.", "In a wide-gap oxide of Ti, V, Nb, Ta, Mo or W, the gap in r²SCAN is typically 0 to 15% below the measured edge of absorption, by our tests."], "caution": "The crystal's structure or ground state is in some doubt; see the notes after the results.", "structure": {"cell": {"a": 10.319, "b": 10.353, "c": 10.601}, "sites": [["Y", "4c", 0.0067, 0.1876, 0], ["Y", "4c", 0.1878, 0.5038, 0.4744], ["Mo", "4c", 0.0026, 0.7937, 0.38], ["Mo", "4c", 0.205, 0.5119, 0.0936], ["Mo", "4c", 0.2422, 0.7563, 0.7368], ["O", "4c", 0.0065, 0.3726, 0.4284], ["O", "4c", 0.0224, 0.1951, 0.2166], ["O", "4c", 0.1188, 0.1168, 0.4566], ["O", "4c", 0.1141, 0.3854, 0.0278], ["O", "4c", 0.122, 0.8291, 0.8306], ["O", "4c", 0.1279, 0.9945, 0.0476], ["O", "4c", 0.1446, 0.1807, 0.837], ["O", "4c", 0.1546, 0.665, 0.0419], ["O", "4c", 0.1589, 0.8475, 0.4185], ["O", "4c", 0.1695, 0.6421, 0.6363], ["O", "4c", 0.1823, 0.3746, 0.6427], ["O", "4c", 0.1921, 0.5105, 0.2583]], "relaxed_in": "r²SCAN", "starting_structure": "a measured one from the Crystallography Open Database"}, "values": {"mean_charges_e": {"Y": 2.35, "Mo": 2.76, "O": -1.08}, "charges_of_unlike_sites_e": {"O1": -1.15, "O2": -1.07, "O3": -1.07, "O4": -1.06, "O5": -1.07, "O6": -1.15, "O7": -1.08, "O8": -1.06, "O9": -1.06, "O10": -1.07, "O11": -1.08, "O12": -1.06}, "mean_basin_volumes_Å3": {"Y": 12.7, "Mo": 11.4, "O": 17.5}}, "ground_state": {"method": "r²SCAN", "program": "our DFT code", "energy_above_hull_meV_per_atom": 7, "magnetic_order": "none"}, "notes_on_the_results": {"notes": ["The basins leave out 5% of the cell, where the density is under 0.001 electrons per bohr³.", "The remaining notes are on the crystal's structure and ground state.", "The crystal lies 7 meV per atom above another structure of this formula, one built by analogy with a form of Sm₂Mo₃O₁₂, in space group C2/c."]}, "run_times": {"this_property": ["Our DFT code, r²SCAN single point with Bader charges (68 atoms, 36 k-points): 60 s on 16 vCPUs (AMD EPYC)."]}}